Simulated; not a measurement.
{"formula": "Bi2TeO6", "space_group": "P2_1/c", "property": "effective masses", "method": {"name": "r²SCAN without spin–orbit coupling or phonons, as the bare bands' conductivity masses, averaged over each edge's carriers at 300 K", "program": "The DFT code and BoltzTraP2 26.3.1"}, "notes": ["A carrier's mass is the harmonic mean over directions.", "The distance to the next band is the least at one k-point, among the states within 0.1 eV of the edge.", "Spin–orbit coupling on its heavy atoms can change the masses markedly.", "Coordinates of k are in the reciprocal axes of the conventional cell.", "The remaining notes are on the crystal's structure and ground state.", "With spin–orbit coupling a gap in r²SCAN is usually too narrow, so it needn't be nearer the real one than the gap without."], "caution": "Some of these results are doubtful; see the notes after them.", "structure": {"cell": {"a": 5.453, "b": 6.813, "c": 9.426, "beta": 123.5}, "sites": [["Bi", "4e", 0.29, 0.1055, 0.7693], ["Te", "2a", 0, 0, 0], ["O", "4e", 0.1355, 0.0912, 0.2248], ["O", "4e", 0.2648, 0.7799, 0.0977], ["O", "4e", 0.3116, 0.1455, 0.0067]], "relaxed_in": "r²SCAN", "starting_structure": "a calculated one from the Open Quantum Materials Database"}, "values": {"electron_mass_mₑ": 1.3, "electron_masses_by_direction_mₑ": {"at 2° from the normal to the ab plane": 0.87, "along b": 1.2, "at 2° from a": 3.5}, "electron_density_of_states_mass_mₑ": 3.5, "effective_density_of_conduction_states_at_300_K_per_cm3": 1.7e+20, "conduction_bottom_at": "near k = (0.18, 0.38, −0.2)", "distance_to_the_next_conduction_band_eV": 0.0, "hole_mass_mₑ": 8.3, "hole_masses_by_direction_mₑ": {"along b": 7.0, "at 13° from a": 8.1, "at 13° from the normal to the ab plane": 10}, "hole_density_of_states_mass_mₑ": 12, "effective_density_of_valence_states_at_300_K_per_cm3": 1e+21, "valence_top_at": "near k = (0.08, 0.01, 0.33)", "distance_to_the_next_valence_band_eV": 0.0}, "ground_state": {"method": "r²SCAN", "program": "dft", "energy_above_hull_meV_per_atom": 27, "magnetic_order": "none"}, "notes_on_the_results": {"notes": ["The remaining notes are on the crystal's structure and ground state.", "The crystal's relaxation moved far from the starting structure.", "The crystal lies 27 meV per atom above another structure of this formula, one from our own calculations in space group P2_1/c too but with its atoms arranged differently.", "Another structure of this formula, one from the Materials Project in space group Cmce, lies 19 meV per atom below the crystal.", "Without spin–orbit coupling, a wide gap in r²SCAN of an oxide of Bi is typically within about 10% of the measured edge of absorption."], "on_the_method": {"known_error": "We have no test on bands as narrow as its holes', whose masses depend strongly on the functional, and whose real carriers often hop as small polarons."}}, "run_times": {"this_property": ["r²SCAN single point with band energies, 5 runs (18 atoms, 36 k-points): from 12 s (bands at 63 k-points) to 29 s (bands at 320 k-points) on 16 vCPUs (AMD EPYC), summing to 1.9 min.", "r²SCAN single point with band energies, 2 runs (18 atoms, 36 k-points): 11 s (bands at 2 k-points) and 16 s (bands at 16 k-points) on 4 vCPUs (AMD EPYC).", "BoltzTraP2, band interpolation and Boltzmann transport (18 atoms, 8 bands, 555 irreducible k-points): 32 s on 4 vCPUs (AMD EPYC).", "Together these used 34 vCPU-minutes."]}}